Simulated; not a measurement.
{"formula": "CaMg2P2", "space_group": "P-3m1", "property": "refractive index and optical absorption", "method": {"name": "r²SCAN by independent particles, moved to HSE06's gap, without excitons, local fields, phonons or spin–orbit coupling", "program": "dft", "known_error": "In our tests on 54 crystals with direct gaps over 1.2 eV, it missed the refractive index measured below the gap by 3% on average, while Abbe numbers were about a quarter too high, and absorption near the edge was often only half the measured."}, "notes": ["The onsets share the error of HSE06's gap. In our tests on 150 semiconductors to which it gave 1 to 4 eV, HSE06 missed the measured gap by 0.3 eV on average, and was up to about 1 eV too narrow in ionic ones.", "The remaining notes are on the crystal's structure and ground state.", "The gap in r²SCAN is typically 20 to 30% too narrow, by our tests."], "caution": "Some of these results are doubtful; see the notes after them.", "values": {"refractive_index_at_long_wavelengths": 2.63, "electronic_permittivity": 6.91, "refractive_index_at_589_nm": 2.86, "refractive_index_at_589_nm_by_polarisation": {"across c": 2.84, "along c": 2.91}, "birefringence_at_long_wavelengths": 0.051, "birefringence_at_589_nm": 0.07, "abbe_number": null, "onset_of_direct_absorption_at_1_per_μm_eV": 3.21, "onset_above_band_gap_eV": 1.12, "onset_of_direct_absorption_at_10_per_μm_eV": 3.37, "direct_absorption_at_589_nm_per_μm": 0, "efficiency_of_an_ideal_solar_cell_0.5_μm_thick_by_direct_absorption_percent": 1.6}, "structure": {"cell": {"a": 4.231, "c": 6.948}, "sites": [["Ca", "1a", 0, 0, 0], ["Mg", "2d", "1/3", "2/3", 0.3651], ["P", "2d", "1/3", "2/3", 0.7463]], "relaxed_in": "r²SCAN", "starting_structure": "a calculated one, made by putting other elements into a structure from the Materials Project or the Crystallography Open Database and relaxing it with the learned potential PET-OMat"}, "ground_state": {"method": "r²SCAN", "program": "dft", "energy_above_hull_meV_per_atom": 0, "magnetic_order": "none"}, "notes_on_the_results": {"notes": ["Every transition is moved up by 0.39 eV, which makes the least direct gap 3.19 eV, as in HSE06. The band gap in HSE06 is 2.09 eV, and without phonons nothing is absorbed between the two.", "The transition across r²SCAN's least direct gap, at M, is forbidden or nearly so: its Kane energy 2|p|²/m is under 0.01 eV. The first transition at that point whose mean Kane energy is 1 eV or more lies 0.53 eV higher.", "Some polarisation reaches 1 per μm at 3.20 eV, and at 3.30 eV all of them do, a spread of 0.10 eV. By axis, it is first reached at 3.20 eV across c and 3.30 eV along c.", "Up to 10 eV, the mean ε₂, smoothed, has peaks of 13 at 4.2 eV, 14 at 4.9 eV and 14 at 5.9 eV.", "The mean index rises by 0.2109 from 656 to 486 nm, for an Abbe number of 8.8, which doesn't count, since with phonons the crystal would absorb some of that light across its indirect gap.", "Sunlight (AM1.5G) offers 12.7 mA/cm² above the band gap of 2.09 eV, of which a film 500 nm thick on a mirror, with no reflection at its front, absorbs 1.0 by direct transitions. With only the radiative loss of a perfect absorber with that gap, a film's efficiency would be 1.6%. With so indirect a gap a real film also absorbs with a phonon's help, as silicon does, and could be far more efficient."]}, "run_times": {"this_property": ["HSE06 single point (5 atoms, 144 k-points): 8 s on 16 vCPUs (Intel Xeon).", "r²SCAN single point with independent-particle optics, 2 runs (5 atoms, 196 k-points): 6 s (1 k-point for the optics, 16 empty bands) and 70 s (27 empty bands) on 4 vCPUs (AMD EPYC).", "Together these used 7.2 vCPU-minutes."]}}